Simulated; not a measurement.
{"formula": "Pd2TiSn", "space_group": "Fm-3m", "property": "relaxed structure and ground state", "method": {"name": "rev-vdW-DF2", "program": "VASP 6.6.1", "in_general": "The crystal is relaxed with density functional theory in VASP, a plane-wave PAW code, using rev-vdW-DF2, a nonlocal van der Waals functional, with spin. DFT starts from a learned potential's guess (PET-MAD or PET-OMat) where that lies near the starting structure, and from the starting structure too where the guess goes far. A few collinear magnetic orders are tried wherever a moment survives, and the relaxation keeps the starting symmetry unless such an order lowers it. All this is at 0 K, for perfectly ordered crystals, without zero-point energy, spin–orbit coupling or a Hubbard U. VASP gives the energies, forces and stresses, and our own optimiser moves the atoms and the cell, with the stress corrected for the finite cutoff."}, "values": {"volume_Å3_per_atom": 16.58, "density_g_per_cm3": 9.5, "formation_energy_eV_per_atom": -0.606, "band_gap_eV": 0.0, "magnetic_order": "none"}, "structure": {"cell": {"a": 6.425}, "sites": [["Pd", "8c", 0.25, 0.25, 0.25], ["Ti", "4a", 0, 0, 0], ["Sn", "4b", 0.5, 0.5, 0.5]], "relaxed_in": "rev-vdW-DF2", "starting_structure": "a calculated one from the Materials Cloud three-dimensional crystals database, as copied in the data set Massive Atomic Diversity", "before_relaxation": {"space_group": "Fm-3m", "cell": {"a": 6.374}, "sites": [["Pd", "8c", 0.25, 0.25, 0.25], ["Ti", "4a", 0, 0, 0], ["Sn", "4b", 0.5, 0.5, 0.5]]}}, "notes_on_the_results": {"notes": ["Relaxed Pd₂TiSn: space group Fm-3m, 4 atoms in the primitive cell, 16.58 Å³ per atom, 9.50 g/cm³", "Neighbours: Pd has 4 Sn at 2.78 Å, 4 Ti at 2.78 Å and 6 Pd at 3.21 Å. Ti has 8 Pd at 2.78 Å and 6 Sn at 3.21 Å. Sn has 8 Pd at 2.78 Å and 6 Ti at 3.21 Å.", "Formation energy: −0.606 eV per atom, from fcc Pd (space group Fm-3m, ferromagnetic in rev-vdW-DF2, unlike the real metal), ω-Ti (space group P6/mmm; rev-vdW-DF2 puts this form 11 meV per atom lower than hcp Ti) and grey Sn (space group Fd-3m).", "Magnetism: no moments. No lower state came from starting with parallel spins.", "Band gap (rev-vdW-DF2): none, so it is a metal. The density of states at the Fermi level, averaged over about 0.1 eV, is 0.62 per eV per atom."]}, "run_times": {"this_calculation": ["VASP, rev-vdW-DF2 single point, 3 runs (4 atoms, light settings): from 20 s (4×4×4 k-mesh, spin-polarised) to 44 s (7×7×7 k-mesh, spin-polarised) on 16 vCPUs (AMD EPYC), summing to 97 s.", "The learned potential PET-OMat, finite-difference Hessian to precondition DFT's relaxation, 2 runs (4 atoms): 7 s each on 4 vCPUs (Intel Xeon).", "VASP, rev-vdW-DF2 relaxation, 2 runs (4 atoms, 3 steps): 91 s (7×7×7 k-mesh) and 2.7 min (12×12×12 k-mesh) on 16 vCPUs.", "VASP, rev-vdW-DF2 single point with band energies (4 atoms, 9×9×9 k-mesh, bands at 72 k-points): 96 s on 16 vCPUs (Intel Xeon).", "Together these used 2.0 vCPU-hours."]}}